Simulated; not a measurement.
{"formula": "C2H4N4S", "space_group": "P2_1/c", "property": "band gap", "method": {"name": "HSE06, without phonons or spin–orbit coupling, but for the values that name the coupling", "program": "dft", "known_error": "In our tests on crystals of molecules or rare-gas atoms, HSE06's gap was 2 to 4.6 eV narrower than our G₀W₀'s and 3.8 narrower than one measured band gap, though 0.3 above one edge of absorption."}, "notes": ["HSE06's band edges were sought on its k-mesh, at points where the ground state's bands lie at or near their edges, and where its own levels pointed to a narrower gap. So a place that symmetry doesn't fix is usually taken from those bands, and is only rough.", "Coordinates of k are in the reciprocal axes of the conventional cell."], "values": {"band_gap_eV": 4.47, "gap_type": "indirect", "valence_top_at": "zone-boundary point k = (0.5, 0, 0)", "conduction_bottom_at": "near k = (0.3, 0, −0.09)", "least_direct_gap_eV": 4.52, "least_direct_gap_at": "near k = (0.38, 0, −0.09)", "band_gap_with_spin_orbit_eV": 4.47}, "structure": {"cell": {"a": 3.799, "b": 10.666, "c": 11.152, "beta": 107.19}, "sites": [["C", "4e", 0.0164, 0.1256, 0.3539], ["C", "4e", 0.3164, 0.5106, 0.3014], ["H", "4e", 0.193, 0.1047, 0.5437], ["H", "4e", 0.339, 0.2426, 0.4856], ["H", "4e", 0.3521, 0.6357, 0.7037], ["H", "4e", 0.347, 0.5881, 0.5549], ["N", "4e", 0.1753, 0.5204, 0.174], ["N", "4e", 0.1812, 0.1645, 0.4705], ["N", "4e", 0.2473, 0.599, 0.3743], ["N", "4e", 0.4856, 0.593, 0.6486], ["S", "4e", 0.0169, 0.2073, 0.2179]], "relaxed_in": "r²SCAN+rVV10", "starting_structure": "a measured one from the Crystallography Open Database"}, "ground_state": {"method": "r²SCAN+rVV10", "program": "dft", "energy_above_hull_meV_per_atom": 84, "band_gap_eV": 3.59, "magnetic_order": "none"}, "notes_on_the_results": {"notes": ["Spin–orbit coupling doesn't change the gap in r²SCAN on this structure, and so is taken not to change HSE06's."]}, "run_times": {"this_property": ["HSE06 single point with band energies (44 atoms, 12 k-points, bands at 6 k-points): 18 s on 16 vCPUs (AMD EPYC).", "r²SCAN single point (44 atoms, 24 k-points): 14 s on 4 vCPUs (Intel Xeon).", "r²SCAN single point (44 atoms, 90 k-points): 25 s on 16 vCPUs (Intel Xeon).", "r²SCAN single point with band energies, 3 runs (44 atoms, 24 k-points): from 7 s (bands at 34 k-points) to 16 s (bands at 82 k-points) on 16 vCPUs, summing to 34 s.", "r²SCAN+SOC single point with band energies (44 atoms, 24 k-points, with a search for the band edges over many further k-points): 28 s on 16 vCPUs (Intel Xeon).", "Together these used 29 vCPU-minutes.", "Of these, the runs added for a study of the band edges with spin–orbit coupling (methods run: r²SCAN, r²SCAN+SOC) used 24 vCPU-minutes.", "A calculation may also rest on runs that weren't added for it."]}}